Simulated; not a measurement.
{"formula": "Sc2NiIr", "space_group": "P4/mmm", "property": "Mössbauer parameters", "of": {"nucleus": "193Ir"}, "method": {"name": "r²SCAN", "program": "dft", "known_error": "These runs use's own PAW data, which differ from the ground state's."}, "notes": ["Spin–orbit coupling is left out, which can move the gradients at and beside Ir. In our tests it moved some heavy elements' by next to nothing, and Bi's in Bi₂Se₃ by over half."], "structure": {"cell": {"a": 3.159, "c": 6.463}, "sites": [["Sc", "2g", 0, 0, 0.2456], ["Ni", "1c", 0.5, 0.5, 0], ["Ir", "1d", 0.5, 0.5, 0.5]], "relaxed_in": "r²SCAN", "starting_structure": "a calculated one from the Open Quantum Materials Database"}, "values": {"sites": {"Ir": {"isomer_shift_mm_per_s": 1.37, "quadrupole_splitting_mm_per_s": 1.07, "Vzz_1e21_V_per_m2": 6.92, "asymmetry": 0, "Vzz_axis": "along c"}}}, "ground_state": {"method": "r²SCAN", "program": "dft", "energy_above_hull_meV_per_atom": 30, "magnetic_order": "none"}, "notes_on_the_results": {"notes": ["The parameters are for atoms at rest. Velocities are for the γ ray of 73 keV. The splitting has the sign of eQVzz, for the ground level's tabulated quadrupole moment Q of +751 mb (Stone, IAEA, INDC(NDS)-0833, 2021).", "By Löwdin's projections in the DFT code, Ir's d orbitals hold 8.13 electrons, and dxy + dx²−y² − (dxz + dyz)/2 − dz² is −0.05, with z along the axis of Vzz. These counts move charge from anions to cations, so they compare only between sites with like neighbours, and to about 0.03 electron. A positive imbalance makes Vzz more positive, but uneven p orbitals, which aren't counted, often outweigh it.", "The isomer shift is against Ir metal, from the density at the nucleus by a straight line that is fitted to the measured shifts of 7 sites. So few sites make the known error itself unsure, and five of them are complex ions, which we calculated in salts of our own choice.", "The remaining notes are on the crystal's structure and ground state.", "The crystal lies 30 meV per atom above another structure of this formula, one from the Materials Project in space group Fm-3m."]}, "run_times": {"this_property": ["r²SCAN single point with electric field gradients (4 atoms, 15,000 k-points): 1.9 min on 4 vCPUs (Intel Xeon).", "r²SCAN single point with electric field gradients on a coarser k-mesh as a check (4 atoms, 5,832 k-points): 26 s on 4 vCPUs (Intel Xeon).", "r²SCAN single point (4 atoms, 3,150 k-points): 17 s on 4 vCPUs (AMD EPYC).", "Together these used 10 vCPU-minutes."]}}